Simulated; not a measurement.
{"material": "amorphous HfAl₂O₅", "defect": "interstitial H", "method": "These results are calculated by density functional theory, in the hybrid HSE06 unless a key names another functional. The film is modelled by 6 periodic cells, with no surface, which were chosen from 8 for a low energy and a wide gap. First the learned potential PET-MAD-S 1.6 quenched them from the melt at about 70 K/ps, with springs to keep hot anions from pairing. r²SCAN then aged each by keeping whichever of over 100 local disturbances lowered it, and r²SCAN+rVV10 relaxed it to zero stress. Plain r²SCAN then relaxed its atoms once more. Each site is a random hollow of a cell. The film only relaxes about the defect, and isn't melted or annealed with it, so an impurity that was there during growth may be bonded otherwise. The search can move the defect by a bond or more, and to another place at each charge. Our plane-wave PAW DFT code relaxed each charge at fixed volume and spin, first in r²SCAN (500 eV) from distorted starts and from the neighbouring charges' structures, and then in HSE06 (450 eV) from the best of those, at the k-point (¼, ¼, ¼), with Γ too for the band edges. Spin–orbit coupling and zero-point motion are left out. Charged cells have Kumagai and Oba's correction, and vertical levels that of Gake et al., both in our own code, with the film's dielectric constants from perturbation theory in r²SCAN, at Γ in one to three of its cells.", "known_error": "In our tests, mostly on vacancies, H and main-group guests in oxides and nitrides, a site's thermodynamic level in HSE06 moved by 0.05 eV in VASP at the same structures (root mean square), by 0.2 in a cell four times as large, and by 0.2 with 60% more starts, which moved a mean of six sites by 0.1. Most hardly moved, and a few by 1 eV or more. Those starts moved HSE06's vertical levels by 0.4 eV, and formation energies in both HSE06 and r²SCAN by 0.2, apart from two sites in Si₃N₄. Where we compared them, HSE06's gaps of such cells lay from about 1.5 eV under measured ones (SiO₂ and AlN) to about 1 over (Nb₂O₅), so whether a level near an edge is in a real film's gap isn't settled.", "check_against_measurements": "In HSE06, eleven vertical levels in amorphous oxides were 0.9 eV from measured absorption, photoemission and detrapping energies (root mean square), which misses our bar of 0.6, though an absorption also has the attraction that these leave out. The error in a change was 1.2 eV, against 2.1 for predicting none. HSE06's thermodynamic levels in two silicate glasses failed against redox potentials in melts: under 80% of pairs were in order, and changes were worse than predicting none. A melt compensates each charge and these cells don't, and the errors follow the defect's charge, by about 1 eV for each unit.", "definitions": "A level is the Fermi level at which two relaxed charges are equal in energy, whatever barrier lies between them. A vertical level keeps the atoms of its first charge, and has no attraction between electron and hole. Each method's edges are its own highest filled and lowest empty levels of the same cell with nothing added. They can be tail states, and they and the film's own traps can lie on the miscoordinated atoms that a fast quench leaves. U is the level at which a charge gains an electron less that at which it loses one. It is given only at sites where every carrier is on or beside the defect, so its mean needn't be the difference of the mean levels. A carrier counts as spread if under about half of it lies in a sphere of 15 atoms' volume. So small a cell can't hold a shallow, hydrogen-like state. A state with no unpaired electron is spin-restricted. Each method has its own state of each charge, which is the lowest that it found, except that one with a spread carrier has to be 0.7 eV lower to count, and one with a carrier trapped elsewhere 0.5 eV. Charges that weren't tried can be lower, as the film itself can trap further carriers. A bond is any contact within 0.45 Å of the covalent radii's sum that no third atom bridges at over 80°. Formation energies have the Fermi level at the method's own valence edge, and exchange atoms with H₂ molecules. They leave out what the glass itself gained, where undoing the defect shows a gain. An atom's spin or share is that in its Voronoi cell.", "charges_tried": ["+1", "0", "−1"], "site": "12 of 12", "place_angstrom": [4.3, 4.0, 8.65], "the_host_cells_atoms_by_number_of_bonds_in_r2scan": {"Al": {"4": 12, "5": 16}, "Hf": {"5": 1, "6": 6, "7": 6, "8": 1}, "O": {"2": 1, "3": 59, "4": 10}}, "structure_before_relaxing_made_from_the_r2scan_host": {"lattice_angstrom": [[10.791, 0.1, -0.042], [0.098, 10.955, 0.252], [-0.041, 0.252, 10.757]], "positions_angstrom": {"Al1": [6.26, 1.24, 0.0], "Al2": [2.2, 8.17, 2.0], "Al3": [8.25, 2.68, 8.55], "Al4": [1.73, 4.39, 8.65], "Al5": [5.03, 7.85, 1.93], "Al6": [6.22, 3.87, 6.17], "Al7": [8.32, 8.06, 10.44], "Al8": [5.21, 2.36, 2.54], "Al9": [2.79, 6.66, 9.93], "Al10": [5.79, 10.55, 2.61], "Al11": [7.37, 8.32, 4.0], "Al12": [9.44, 3.88, 0.47], "Al13": [7.8, 1.38, 5.52], "Al14": [8.97, 5.98, 2.09], "Al15": [10.79, 7.15, 8.44], "Al16": [3.87, 10.4, 11.01], "Al17": [1.21, 5.73, 1.28], "Al18": [8.58, 11.52, 2.58], "Al19": [5.78, 8.23, 9.68], "Al20": [8.44, 5.61, 4.8], "Al21": [10.71, 4.69, 6.47], "Al22": [3.26, 4.06, 3.18], "Al23": [4.01, 8.1, 4.74], "Al24": [6.09, 8.08, 6.47], "Al25": [4.8, 5.66, 8.22], "Al26": [1.66, 9.48, 9.8], "Al27": [0.92, 7.46, 5.62], "Al28": [5.47, 5.59, 3.84], "Hf29": [10.23, 8.89, 2.64], "Hf30": [9.37, 9.44, 5.95], "Hf31": [7.17, 10.64, 8.34], "Hf32": [10.33, 0.57, 7.71], "Hf33": [10.05, 2.88, 3.55], "Hf34": [2.32, 0.38, 2.7], "Hf35": [3.43, 1.25, 8.37], "Hf36": [2.83, 5.14, 5.9], "Hf37": [5.97, 4.76, 0.58], "Hf38": [10.67, 1.09, 0.13], "Hf39": [4.91, 0.54, 5.57], "Hf40": [1.71, 1.91, 5.59], "Hf41": [2.41, 3.09, 0.57], "Hf42": [7.77, 5.65, 8.47], "O43": [0.86, 5.72, 5.5], "O44": [2.72, 6.77, 0.94], "O45": [7.21, 1.45, 9.35], "O46": [5.57, 7.2, 4.8], "O47": [9.09, 5.53, 6.43], "O48": [10.81, 8.14, 6.98], "O49": [5.6, 0.9, 3.52], "O50": [2.68, 7.49, 5.71], "O51": [5.9, 4.79, 9.34], "O52": [7.29, 10.73, 6.12], "O53": [8.58, 4.13, 9.64], "O54": [1.34, 9.62, 2.91], "O55": [8.56, 1.6, 7.09], "O56": [5.67, 6.25, 2.12], "O57": [6.11, 2.66, 1.03], "O58": [10.48, 11.08, 5.95], "O59": [9.45, 4.78, 3.56], "O60": [13.15, 9.38, 0.61], "O61": [-0.23, 8.3, 4.61], "O62": [5.24, 0.49, 7.6], "O63": [3.12, 10.33, 9.27], "O64": [6.23, 6.52, 7.42], "O65": [3.43, 2.3, 2.33], "O66": [1.74, 5.21, 10.32], "O67": [4.63, 0.95, 10.21], "O68": [6.18, 8.89, 2.85], "O69": [10.48, 3.11, 5.49], "O70": [4.88, 9.38, 5.66], "O71": [2.99, 0.43, 4.6], "O72": [7.94, 4.74, 1.31], "O73": [0.72, 7.22, 2.28], "O74": [6.04, 8.93, 8.05], "O75": [3.65, 8.19, 3.02], "O76": [0.9, 1.64, 3.52], "O77": [6.84, 4.92, 4.86], "O78": [8.54, 1.55, 3.9], "O79": [2.66, 2.94, 9.29], "O80": [6.27, 2.23, 5.59], "O81": [9.27, 2.2, 1.54], "O82": [0.21, 5.32, 8.19], "O83": [8.55, 9.76, 3.69], "O84": [9.18, 7.19, 9.13], "O85": [7.08, 11.22, 1.61], "O86": [5.12, 3.91, 3.25], "O87": [10.29, 5.37, 1.04], "O88": [3.62, 1.88, 6.47], "O89": [7.38, 3.86, 7.48], "O90": [9.89, 10.69, 1.68], "O91": [5.02, 8.71, 0.38], "O92": [1.57, 3.71, 6.96], "O93": [3.66, 5.63, 4.08], "O94": [1.4, 7.78, 9.37], "O95": [8.26, 6.88, 3.54], "O96": [2.59, 3.49, 4.71], "O97": [9.1, 9.95, 7.92], "O98": [0.3, 10.55, 9.79], "O99": [7.71, 8.2, 5.74], "O100": [4.42, 7.06, 9.39], "O101": [9.05, 7.74, 1.29], "O102": [0.27, 3.23, 10.95], "O103": [1.8, 1.01, 0.75], "O104": [1.81, 4.34, 2.19], "O105": [6.94, 6.92, 10.24], "O106": [2.96, 5.63, 8.12], "O107": [7.37, 9.47, 10.03], "O108": [9.83, 1.94, 9.12], "O109": [1.49, 0.99, 7.46], "O110": [4.17, 10.64, 2.01], "O111": [4.07, 4.28, 0.65], "O112": [4.7, 4.6, 6.67], "H113": [4.3, 4.0, 8.65]}}, "gap_in_hse06_ev": 5.51, "gap_in_r2scan_ev": 4.44, "levels": [{"charges": "+1/0", "above_valence_edge_in_hse06_ev": 4.79, "below_conduction_edge_in_hse06_ev": 0.72, "above_valence_edge_in_r2scan_ev": 3.98, "notes_on_hse06": ["Here a carrier lies mainly on the film's atoms beyond the defect's first neighbours at charge 0, in a trap that the film has anyway or that the defect made."]}, {"charges": "0/−1", "above_valence_edge_in_hse06_ev": 3.22, "below_conduction_edge_in_hse06_ev": 2.28, "above_valence_edge_in_r2scan_ev": 2.23, "notes_on_hse06": ["Here a carrier lies mainly on the film's atoms beyond the defect's first neighbours at charge 0, in a trap that the film has anyway or that the defect made."]}, {"charges": "+1/−1", "above_valence_edge_in_hse06_ev": 4.01, "below_conduction_edge_in_hse06_ev": 1.5, "above_valence_edge_in_r2scan_ev": 3.11}], "vertical_levels": [{"from_charge": "−1", "to_charge": "0", "above_valence_edge_in_hse06_ev": 0.96, "below_conduction_edge_in_hse06_ev": 4.55}], "states_in_hse06": [{"charge": "+1", "unpaired_electrons": 0, "carriers": "on or beside the defect", "lowest_of_the_charges_tried_at_fermi_levels": "below 4.01 eV", "formation_energy_in_hse06_ev": -3.27, "formation_energy_in_r2scan_ev": -2.37, "correction_included_in_hse06_ev": 0.15, "bonds_of_the_added_H": "O at 0.97 Å", "unpaired_electrons_tried_in_either_method": [0], "starts": {"HSE06": 1, "r²SCAN": 24}, "largest_force_ev_per_angstrom": 0.025, "relaxed_positions_of_atoms_that_moved_over_0.15_angstrom": {"Hf37": [6.13, 4.85, 0.61], "O86": [5.12, 3.98, 3.05], "O104": [1.94, 4.39, 2.13], "O111": [4.1, 4.22, 0.32], "H113": [4.27, 4.08, 10.22]}}, {"charge": "0", "unpaired_electrons": 1, "carriers": "some trapped elsewhere in the film", "formation_energy_in_hse06_ev": 1.53, "formation_energy_in_r2scan_ev": 1.61, "bonds_of_the_added_H": "O at 0.97 Å", "atoms_with_most_spin": [{"atom": "Hf33", "spin": 0.41, "from_the_added_atom_angstrom": 7.0, "bonds": "O at 1.98, O at 2.00, O at 2.06, O at 2.06, O at 2.73 Å"}, {"atom": "Al13", "spin": 0.22, "from_the_added_atom_angstrom": 6.6, "bonds": "O at 1.79, O at 1.81, O at 1.82, O at 1.85 Å"}], "other_minima": [{"uncorrected_energy_over_this_in_hse06_ev": 0.7, "unpaired_electrons": 1, "carriers": "on or beside the defect"}, {"uncorrected_energy_over_this_in_hse06_ev": 0.85, "unpaired_electrons": 1, "carriers": "on or beside the defect"}], "unpaired_electrons_tried_in_either_method": [1], "starts": {"HSE06": 3, "r²SCAN": 17}, "largest_force_ev_per_angstrom": 0.033, "relaxed_positions_of_atoms_that_moved_over_0.15_angstrom": {"Al11": [7.3, 8.19, 4.03], "Al18": [8.49, 11.67, 2.25], "Al20": [8.41, 5.46, 4.84], "Hf33": [9.86, 2.7, 3.86], "Hf37": [6.13, 4.84, 0.61], "O55": [8.39, 1.48, 7.15], "O58": [10.21, 11.16, 5.83], "O59": [9.42, 4.62, 3.61], "O69": [10.63, 3.09, 5.67], "O78": [8.33, 1.33, 3.64], "O81": [9.18, 2.17, 1.28], "O83": [8.58, 9.47, 3.77], "O85": [6.96, 11.19, 1.51], "O86": [5.14, 3.99, 3.01], "O95": [8.23, 6.73, 3.58], "O104": [1.97, 4.43, 2.12], "O111": [4.1, 4.2, 0.31], "H113": [4.27, 4.06, 10.21]}}, {"charge": "−1", "unpaired_electrons": 0, "lowest_of_the_charges_tried_at_fermi_levels": "above 4.01 eV", "formation_energy_in_hse06_ev": 4.75, "formation_energy_in_r2scan_ev": 3.84, "correction_included_in_hse06_ev": 0.13, "bonds_of_the_added_H": "Hf at 1.88 Å", "unpaired_electrons_tried_in_either_method": [0], "starts": {"HSE06": 1, "r²SCAN": 18}, "largest_force_ev_per_angstrom": 0.032, "relaxed_positions_of_atoms_that_moved_over_0.15_angstrom": {"Hf35": [3.59, 1.39, 8.4], "O79": [2.45, 2.91, 9.33], "H113": [4.91, 2.7, 8.63]}}]}